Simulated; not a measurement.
{"formula": "Ba2ScGeO6", "space_group": "Fm-3m", "property": "plasma frequency and Fermi velocity", "method": {"name": "r²SCAN", "program": "The DFT code and BoltzTraP2 26.3.1", "known_error": "In our tests on 28 metals, its plasma frequencies missed the measured ones by 13% in the median and were mostly too high, most of all in the magnets Fe and FeSn, at 1.7 and 2.6 times the measured."}, "notes": ["BoltzTraP2 interpolated the bands from 145 irreducible k-points. The sums over the Fermi surface are at 300 K, without spin–orbit coupling. The plasma frequency is Drude's, unscreened. All electrons are taken to have one mean free path λ, which isn't calculated. Correlations that make electrons heavier are left out.", "These are the figures of the magnetic order that is given, and can change much with that order.", "The remaining notes are on the crystal's structure and ground state.", "r²SCAN can give a metal moments that are too large, or that the real one lacks, and can choose the wrong order."], "caution": "The crystal's structure or ground state is in some doubt; see the notes after the results.", "structure": {"cell": {"a": 8.074}, "sites": [["Ba", "8c", 0.25, 0.25, 0.25], ["Sc", "4a", 0, 0, 0], ["Ge", "4b", 0.5, 0.5, 0.5], ["O", "24e", 0.2624, 0, 0]], "relaxed_in": "r²SCAN", "starting_structure": "a calculated one from the Alexandria database"}, "values": {"plasma_frequency_eV": 1.8, "rms_fermi_velocity_1e5_m_per_s": 1.75, "resistivity_times_mean_free_path_1e-16_ohm_m2": 29.0, "spin_polarisation_of_current_percent": -100}, "ground_state": {"method": "r²SCAN", "program": "dft", "energy_above_hull_meV_per_atom": 87, "magnetic_order": "ferromagnetic"}, "notes_on_the_results": {"notes": ["The mean plasma frequency is 0.02 eV for the majority spin and 1.80 eV for the minority spin, which add in squares. In these sums the two spins have 0.00 and 0.54 states per eV and atom. With one relaxation time, the current's spin polarisation is 100%, in favour of the minority spin.", "The remaining notes are on the crystal's structure and ground state.", "The crystal's carriers and moments are those of holes in its anions' p bands. A functional without exact exchange spreads such holes too far, and so can a hybrid on the same symmetric structure. A real crystal would probably trap them, on single anions or in bonds between two, and not be a magnetic metal."]}, "run_times": {"this_property": ["r²SCAN single point with band energies (10 atoms, 9×9×9 k-mesh, bands at 29 k-points, spin-polarised): 24 s on 4 vCPUs (Intel Xeon).", "r²SCAN single point with band energies, 4 runs (10 atoms, 9×9×9 k-mesh, spin-polarised): from 13 s (bands at 320 k-points) to 21 s (bands at 145 k-points) on 16 vCPUs, summing to 64 s.", "BoltzTraP2, band interpolation and Boltzmann transport, 3 runs (10 atoms, 12 bands): from 9 s (29 irreducible k-points) to 11 s (145 irreducible k-points) on 4 vCPUs (AMD EPYC), summing to 30 s.", "Together these used 21 vCPU-minutes."]}}